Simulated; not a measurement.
{"formula": "Bi2Te3", "space_group": "R-3m", "property": "point defect", "of": {"defect": "Te on Bi's site"}, "method": {"name": "r²SCAN+rVV10 supercell at one k-point, searched from several starting structures in PBEsol, corrected for its size, and set against HSE06's band edges, with the energies of the states that are stable or nearly so from a larger supercell of 95 atoms", "program": "VASP 6.6.1, with our DFT code for the band edges and the permittivity, and pydefect 0.10.1 for the correction", "known_error": "This sort of defect wasn't checked systematically, but donors' levels deeper than 0.1 eV were 0.4 eV from measured ones on average, and anion vacancies' 0.6 eV; formation energies were 0.5 eV off for Schottky and Frenkel pairs, nearly all in halides, and a like calculation of neutral oxygen vacancies was 0.8 eV off; those tests had no larger supercell."}, "notes": ["Charges from +1 to −1 were calculated, in a supercell of 50 atoms whose images lie 11.6 Å apart. There, at one mean-value k-point, away from Γ, VASP relaxed 13 defect structures with PBEsol, and then, with r²SCAN+rVV10, the best at each charge that the defect held. A relaxation stops, often at its first step in the second functional, once it is predicted to gain under 4 meV more in the first or 8 meV in the second, and that gain is counted. One that runs out of steps may have up to 50 meV left. The size correction (after Kumagai and Oba) uses a static permittivity of 23 to 101 by axis.", "The remaining notes are on the crystal's structure and ground state.", "The ground state's two gaps alone don't show whether spin–orbit coupling has inverted the bands.", "Without spin–orbit coupling, the gap in r²SCAN+rVV10 of a compound of Pb, Bi or Po can be far wider than the real one, as it is in PbTe and Bi₂Te₃.", "With spin–orbit coupling a gap in r²SCAN+rVV10 is usually too narrow, unless the bands are inverted, so it needn't be nearer the real one than the gap without."], "caution": "Some of these results are doubtful; see the notes after them.", "values": {"host_band_gap_eV": 0.85, "stable_charges": [1, -1], "transition_levels": [{"charges": "+1/-1", "above_valence_band_eV": 0.53, "below_conduction_band_eV": 0.32}], "formation_energy_with_fermi_level_at_valence_band_top_eV": {"+1": 0.14, "0": 0.84, "-1": 1.2}, "formation_energy_with_fermi_level_in_mid_gap_eV": 0.57, "growth_for_these_energies": {"favours_the_defect": "most", "chemical_potentials_from_elements_at_0_K_eV": {"Te": 0.0, "Bi": -0.68}, "in_equilibrium_with": ["elemental Te"]}, "opposite_growth": {"chemical_potentials_from_elements_at_0_K_eV": {"Te": -0.43, "Bi": -0.03}, "in_equilibrium_with": ["solid Bi₄Te₃ from the Materials Project"], "adds_to_formation_energy_eV": 1.08}, "capture_of_a_carrier": {"charge_before": 0, "captures": "electron", "zero_phonon_line_eV": 0.49, "relaxation_energy_eV": 0.4, "mean_phonon_energy_meV": 6, "huang_rhys_factor": 61.3, "classical_barrier_to_nonradiative_capture_eV": 0.01, "emission_peak_if_radiative_eV": null, "emission_width_at_300_K_eV": null}}, "structure": {"cell": {"a": 4.393, "c": 31.468}, "sites": [["Bi", "6c", 0, 0, 0.3982], ["Te", "3a", 0, 0, 0], ["Te", "6c", 0, 0, 0.2141]], "relaxed_in": "r²SCAN+rVV10", "starting_structure": "a measured one from the Crystallography Open Database"}, "ground_state": {"method": "r²SCAN+rVV10", "program": "our DFT code", "energy_above_hull_meV_per_atom": 0, "magnetic_order": "none"}, "notes_on_the_results": {"notes": ["Aligned by the mean electrostatic potential, HSE06's valence-band top lies 0.15 eV below r²SCAN+rVV10's, and its conduction-band bottom 0.02 eV above r²SCAN+rVV10's, whose gap is 0.68 eV with the supercell's settings. These values leave out spin–orbit coupling, which narrows the ground state's gap by 0.63 eV. Unless it is said below, a deep level stays put while those edges move, so its depth changes by that edge's shift.", "With r²SCAN+rVV10, VASP also relaxed the states that are stable or nearly so in a larger supercell, of 95 atoms whose images lie 15.2 Å apart, and corrected them likewise. That changed their energies by +0.01 eV at +1, +0.06 eV at 0 and −0.05 eV at −1. The results include those changes, while the structures, the relaxation that follows a capture and any other state's energy are the first cell's. Counting from the valence-band top, the first cell alone gave (+1/−1) at 0.56 eV.", "The level (+1/−1) takes more than one electron at once (negative U), and there the charge 0 lies 0.17 eV higher.", "At a charge of +1, it has 6 Te at 2.96 to 3.18 Å, where Bi had 6 Te at 3.06 to 3.26 Å. At a charge of −1, it has 3 Te at 2.90 to 2.95 Å, where Bi had 6 Te at 3.06 to 3.26 Å, and lies 1.5 Å off the site.", "At a charge of 0 the defect can capture an electron from the conduction-band bottom, which frees 0.49 eV. The atoms then move, by 19.3 amu^½ Å in mass-weighted distance, and give 0.40 eV to phonons, so the emission peaks at 0.09 eV. Of that relaxation, 0.04 eV is the correction for the cell's size, mostly for the ions' polarisation beyond it. The motion and its forces are only those within the cell. By the forces that set off that motion, the phonons' mean energy is 6 meV, and so the Huang–Rhys factor is 61. That makes the band 0.12 eV wide at half its height in the cold, and 0.34 eV at 300 K. The two states' parabolas cross 0.01 eV up, which is the classical barrier to capture without light. Any error in HSE06's gap passes into these energies. This capture is at the level (0/−1), 0.36 eV above the valence-band top and 0.49 eV below the conduction-band bottom. That isn't among the levels above, since the state at a charge of 0 misses being stable by 0.17 eV where it comes nearest. In that state, with one unpaired electron and 59% of the atoms' spin on two Te, it has 6 Te at 2.93 to 3.30 Å, where Bi had 6 Te at 3.06 to 3.26 Å. Stiff modes rule the phonons' mean energy, so the Huang–Rhys factor is a lower bound. By these energies so much of what the capture frees goes to phonons that it would hardly give light, so its peak and width are only for information. In our tests in GaN, this method's emission peaks were 0.15 to 0.9 eV too low.", "Places off the site weren't searched at a charge of +1, and so small an ion may lie lower at one. Only the nearest neighbours are listed, so longer bonds may be left out.", "The remaining notes are on the crystal's structure and ground state.", "Learned potentials relaxed some other structures of this formula and put them higher, and DFT didn't calculate them, so one may still be lower."]}, "run_times": {"this_property": ["Our DFT code, r²SCAN single point, 2 runs (5 atoms): 4 s (64 k-points) and 5 s (338 k-points) on 4 vCPUs (AMD EPYC).", "Our DFT code, r²SCAN single point with band energies, 3 runs (5 atoms): from 5 s (144 k-points, bands at 23 k-points) to 10 s (144 k-points, bands at 94 k-points) on 4 vCPUs (AMD EPYC), summing to 21 s.", "Our DFT code, HSE06 single point with band energies (5 atoms, 100 k-points, bands at 6 k-points): 66 s on 16 vCPUs (AMD EPYC).", "Our DFT code, r²SCAN DFPT Γ-point phonons, permittivity and Born charges with their ground state (5 atoms, 338 k-points, 3,136-point k-mesh for the density and further k-points of its own for the field's response): 84 s on 16 vCPUs (AMD EPYC).", "pydefect, finite-size charge corrections, 15 runs: 1 to 3 s each on 4 vCPUs, summing to 31 s.", "Its runs, timed or not, include those on the perfect crystal, and any on an element, but not those behind its hull of competing phases."]}}